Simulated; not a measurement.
{"formula": "Y4PdZn3", "space_group": "P4/mmm", "property": "Bader charges", "method": {"name": "r²SCAN, with Bader's analysis of the density", "program": "our DFT code", "known_error": "In our tests on over 100 crystals, our DFT code's and VASP's mean charges of an element differed by 0.01 e in the median, and by about 0.3 e at most, in perchlorates, where our DFT code's match a calculation with all the electrons."}, "notes": ["Sites are numbered by element in the order of the structure's list, and are given only where an element's atoms differ by 0.05 e or more.", "A Bader charge is not an oxidation state: in a salt it's usually smaller, and in an alloy it also counts how the atoms share the space.", "Our own script averages the atoms' charges, and gives any maximum of the density on a bond between two like atoms of a non-metal or metalloid to those atoms.", "Electrons between the atoms, as in an electride, count as an atom's unless the density has a maximum there."], "values": {"mean_charges_e": {"Y": 1.52, "Pd": -1.79, "Zn": -1.43}, "charges_of_unlike_sites_e": {"Y1": 1.57, "Y2": 1.47, "Zn1": -1.46, "Zn2": -1.41}, "mean_basin_volumes_Å3": {"Y": 17.1, "Pd": 28.7, "Zn": 27.1}}, "structure": {"cell": {"a": 3.557, "c": 14.094}, "sites": [["Y", "2g", 0, 0, 0.1209], ["Y", "2g", 0, 0, 0.374], ["Pd", "1c", 0.5, 0.5, 0], ["Zn", "1d", 0.5, 0.5, 0.5], ["Zn", "2h", 0.5, 0.5, 0.2496]], "relaxed_in": "r²SCAN", "starting_structure": "a calculated one from the Alexandria database"}, "ground_state": {"method": "r²SCAN", "program": "our DFT code", "energy_above_hull_meV_per_atom": 3, "magnetic_order": "none"}, "run_times": {"this_property": ["Our DFT code, r²SCAN single point with Bader charges (8 atoms, 484 k-points): 20 s on 4 vCPUs (AMD EPYC)."]}}